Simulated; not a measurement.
{"title": "CH₃(g) + H* → CH₄(g), at a surface Ge atom on H-covered Ge(110)", "sort": "abstraction by a radical", "process": "epitaxy on Ge from the vapour, or its doping, pretreatment or contamination", "equation": "CH₃(g) + H* → CH₄(g)", "surface": "H-covered Ge(110): unreconstructed. Each dangling bond bears H. The site is a surface Ge atom. In the equation, * marks a group on the surface.", "molecules": ["the methyl radical"], "series": [{"series": "abstraction by a radical, as the reaction changes (crystal: Ge; face: (110); cover of the other sites: H; at a surface Ge atom)", "what_changes": "the reaction", "here": "CH₃(g) + H* → CH₄(g)"}, {"series": "abstraction by a radical, as the crystal changes (reaction: CH₃(g) + H* → CH₄(g); face: (110); cover of the other sites: H)", "what_changes": "the crystal", "here": "Ge, at a surface Ge atom"}, {"series": "abstraction by a radical, as the face changes (reaction: CH₃(g) + H* → CH₄(g); crystal: Ge; cover of the other sites: H; at a surface Ge atom)", "what_changes": "the face", "here": "(110)"}], "method": {"slab": "The slab has 5 atomic layers, and was built at the bulk's r²SCAN+rVV10 lattice constants. Its lowest layer is held, as is the underside's ending of H. The top's reconstruction and cover were chosen, and weren't tested against others. For this record DFT relaxed all but the 24 held atoms of the slab's 84 (Ge₆₀H₂₄), in a periodic cell of 12.00 by 11.31 Å at 90° (1.36 nm²) that is 25 Å high.", "dft": "Plane-wave PAW DFT in our DFT code, with a cutoff of 510 eV (around which the plane waves fade out), a 2×2 mesh of k-points shifted from Γ by 0.5 and 0.5 of a step, Gaussian smearing of 0.02 eV and a dipole correction. Each gas is one molecule in a box, at the same cutoff. Structures were converged on r²SCAN+rVV10's own forces, to 0.03 eV/Å unless a doubt says otherwise, by our optimiser, in which a learned potential only chooses the next point. Each energy is then a single point with a search for lower electronic states, magnetic ones included. The values in HSE06-D3(BJ), rev-vdW-DF2 and RPBE are such single points on r²SCAN+rVV10's structures, and not those methods' own minima or saddles. RPBE has no dispersion term, so can put a state that dispersion binds, as it does a large adsorbed molecule, far too high.", "search": "Paths were searched with the potential PET-MAD (PET-MAD-S 1.6, learned from r²SCAN without spin), with D3(BJ) added. From 1 choice of reacting atoms it relaxed 80 poses with the bonds half made, tried to climb from 16 of them to saddles, and drove the bonds from 10 other starts, and found 10 paths, repeats included. One of the lowest paths was then tried in DFT. A lower path, or another reaction altogether, may exist. Any barrier between the gas and the path's start wasn't searched for in DFT.", "clusters": "A value “on a cluster” is the slab's in HSE06-D3(BJ), plus the named method's less HSE06-D3(BJ)'s on CH13Ge4, which is cut from each structure around the reacting atoms, with H on its 7 cut bonds. A gas is its own cluster. Those runs are our DFT code's, all-electron and scalar-relativistic, with the functionals in x2c-TZVPPall with added diffuse functions, and with no counterpoise correction. CCSD(T) is on restricted Hartree–Fock orbitals, with a frozen core and frozen natural orbitals, in x2c-TZVPPall, and MP2 adds the step to x2c-QZVPPall with diffuse functions, without extrapolating. Whatever the cluster leaves out, such as most of a molecule's binding by dispersion, stays the hybrid's. As a test of the cut, the change from r²SCAN+rVV10 to HSE06-D3(BJ) in the reaction energy differs by 0.00 eV between cluster and slab, or 0% of that value.", "zero_point_terms": "They are harmonic, from the vibrations of 11 atoms at and around the reacting bonds, with all the others held. Each is for r²SCAN+rVV10's own states, and needn't suit a method whose value is between others."}, "known_errors": ["This sort of step missed our check against measurements. Against 3 measured activation energies for an H atom to take hydrogen from silicon or diamond, with zero-point terms added and the lowest of our mechanisms for each, r²SCAN+rVV10 was off by 0.15 eV on average (131% of their mean size), and too low in each. Most of that error is diamond's, as silicon has almost no barrier.", "In 94 random steps of this kind, a second search with two to four times the tries found a path more than 0.1 eV lower, or one with no barrier, in 6, where barriers averaged 1.0 eV. Six slower ones hadn't ended, and neither search can find a mechanism that wasn't among its routes.", "On our structures, mostly of non-metals, VASP's single points repeated 133 of r²SCAN+rVV10's barriers to 0.008 eV on average (1% of their mean size), and 159 reaction energies to 0.012 eV (1%). A finer k-mesh moved such values by under 0.01 eV on average (under 1%), and by 0.17 eV at most.", "Energies are electronic ones, extrapolated to no smearing, with no zero-point, thermal or entropy terms and no spin–orbit coupling. They hold for this slab and coverage, and the slab's size wasn't varied for this case."], "reacting_bonds": {"site_and_mechanism": "the radical bonds to the H atom", "bonds_to_form": ["C85–H83"], "bonds_to_break": ["Ge8–H83"]}, "outcome": "No barrier was found along this path. DFT followed it downhill to the reacted state. It starts 0.10 eV below the reactants apart, with the gas's nearest atom 2.6 Å from one of the surface's. That took a rough scan of the bonds' lengths out of a shallow minimum, which rose by no more than 0.03 eV. The path's largest rise is from the path's end to the products apart.", "values": [{"quantity": "barrier from the path's start to its end", "definition": "No saddle was found, in r²SCAN+rVV10. The other methods didn't test that.", "eV": {"r²SCAN+rVV10": 0.0}}, {"quantity": "largest rise", "definition": "Each method's own largest rise from one state to a later one, between the reactants and the products, among the states that it calculated. In r²SCAN+rVV10 it's from the path's end to the products apart.", "eV": {"r²SCAN+rVV10": 0.08, "CCSD(T) on a cluster": 0.11, "HSE06-D3(BJ)": 0.13, "rev-vdW-DF2": 0.09, "RPBE": 0.04, "ωB97M-V on a cluster": 0.11}, "agreement": "The slab's 3 methods with dispersion span 0.05 eV.", "zero_point_term_to_add_eV": {"r²SCAN+rVV10": -0.03}}, {"quantity": "adsorption energy", "definition": "The energy of the path's start less that of the reactants apart. It's negative where the gas binds, before it reacts. Only places near the reacting sites were searched.", "eV": {"r²SCAN+rVV10": -0.1, "CCSD(T) on a cluster": -0.12, "HSE06-D3(BJ)": -0.14, "rev-vdW-DF2": -0.11, "RPBE": 0.04, "ωB97M-V on a cluster": -0.12}, "agreement": "The slab's 3 methods with dispersion agree on the sign, and span 0.04 eV. RPBE, without dispersion, has the opposite sign to r²SCAN+rVV10.", "zero_point_term_to_add_eV": {"r²SCAN+rVV10": 0.03}}, {"quantity": "reaction energy", "definition": "The energy of the products apart less that of the reactants apart. It's negative where the step releases energy. The surface after was relaxed from this path's end, and may not be in its lowest form.", "eV": {"r²SCAN+rVV10": -1.51, "CCSD(T) on a cluster": -1.54, "HSE06-D3(BJ)": -1.6, "rev-vdW-DF2": -1.74, "RPBE": -1.72, "ωB97M-V on a cluster": -1.61}, "agreement": "The slab's 3 methods with dispersion agree on the sign, and span 0.23 eV, or 15% of r²SCAN+rVV10's value. RPBE, without dispersion, has the same sign as r²SCAN+rVV10.", "zero_point_term_to_add_eV": {"r²SCAN+rVV10": 0.2}}, {"quantity": "reaction energy before anything leaves", "definition": "The energy of the path's end less that of the reactants apart.", "eV": {"r²SCAN+rVV10": -1.59, "CCSD(T) on a cluster": -1.65, "HSE06-D3(BJ)": -1.73, "rev-vdW-DF2": -1.83, "RPBE": -1.69, "ωB97M-V on a cluster": -1.72}, "agreement": "The slab's 3 methods with dispersion agree on the sign, and span 0.24 eV, or 15% of r²SCAN+rVV10's value. RPBE, without dispersion, has the same sign as r²SCAN+rVV10.", "zero_point_term_to_add_eV": {"r²SCAN+rVV10": 0.23}}, {"quantity": "desorption energy of what leaves", "definition": "The energy of the products apart less that of the path's end. It includes the surface's relaxation afterwards, and no barrier to it was searched for.", "eV": {"r²SCAN+rVV10": 0.08, "CCSD(T) on a cluster": 0.11, "HSE06-D3(BJ)": 0.13, "rev-vdW-DF2": 0.09, "RPBE": -0.03, "ωB97M-V on a cluster": 0.11}, "agreement": "The slab's 3 methods with dispersion agree on the sign, and span 0.05 eV.", "zero_point_term_to_add_eV": {"r²SCAN+rVV10": -0.03}}], "states": {"about": "All of these are r²SCAN+rVV10's, unless a key names another method. An atom's number is its place in the cell, and a bonded neighbour is any atom within about 1.3 times the sum of the covalent radii, which at a saddle can be a mere contact. Energies count from the surface before the step, with any arriving gas far away. Stiff vibrations are the harmonic ones above 1300 cm⁻¹, of the atoms around the reacting bonds alone. Bader's charges are left out where their basins were doubtful, and on a slab with covalent bonds between like atoms, where their signs can mislead. Löwdin's are on another scale, and are too positive by the electrons that their orbitals miss, as their mean shows. Atoms' moments are Hirshfeld's. A slab's gap and edges are those of the whole thin slab at its k-points, surface states and underside included, so they aren't the material's own. Those points omit Γ, so they can overstate even the slab's gap, and serve only to compare states. Where a molecule has no bound empty level, its LUMO is a state of its box. The dipole is the whole cell's, and is positive where its positive end is on top.", "in_order": [{"state": "the surface before the step", "is": "a minimum", "lengths_Å": {"Ge8–H83": 1.54}, "stiff_vibrations_per_cm": [2039, 2040, 2045], "bonded_neighbours_Å": {"Ge8": "H83 1.54, Ge5 2.43, Ge4 2.43, Ge20 2.44", "H83": "Ge8 1.54"}, "loewdin_charges_e": {"Ge8": 0.09, "H83": -0.02, "mean of all atoms": 0.03}, "gap_eV": {"r²SCAN+rVV10": 2.12, "HSE06-D3(BJ)": 2.48}, "band_edges_from_the_vacuum_eV": {"r²SCAN+rVV10": {"highest_filled": -4.96, "lowest_empty": -2.84}, "HSE06-D3(BJ)": {"highest_filled": -5.13, "lowest_empty": -2.65}}, "dipole_e_Å": 0.01}, {"state": "the arriving gas", "is": "a molecule of CH₃", "stiff_vibrations_per_cm": [1402, 1403, 3114, 3293, 3294], "bonded_neighbours_Å": {"C85": "H88 1.08, H87 1.08, H86 1.08"}, "loewdin_charges_e": {"C85": -0.48, "mean of all atoms": 0.04}, "moments_muB": {"molecule": 1.0, "C85": 0.82}, "homo_lumo_gap_eV": {"r²SCAN+rVV10": 3.84, "HSE06-D3(BJ)": 4.4}}, {"state": "the path's start", "is": "a minimum", "energy_eV": -0.1, "lengths_Å": {"C85–H83": 2.97, "Ge8–H83": 1.54}, "stiff_vibrations_per_cm": [1399, 1399, 2036, 2039, 2049, 3116, 3291, 3296], "bonded_neighbours_Å": {"Ge8": "H83 1.54, Ge4 2.43, Ge5 2.43, Ge20 2.43", "H83": "Ge8 1.54", "C85": "H86 1.08, H87 1.08, H88 1.08"}, "loewdin_charges_e": {"Ge8": 0.09, "H83": -0.02, "C85": -0.48, "mean of all atoms": 0.03}, "moments_muB": {"cell": 1.0, "C85": 0.79}, "gap_eV": {"r²SCAN+rVV10": 2.12, "HSE06-D3(BJ)": 2.47}, "dipole_e_Å": 0.02}, {"state": "the path's end", "is": "a minimum", "energy_eV": -1.59, "lengths_Å": {"C85–H83": 1.09, "Ge8–H83": 3.2}, "bonded_neighbours_Å": {"Ge8": "Ge4 2.43, Ge5 2.43, Ge20 2.44", "H83": "C85 1.09", "C85": "H88 1.09, H86 1.09, H87 1.09, H83 1.09"}, "loewdin_charges_e": {"Ge8": 0.01, "H83": 0.19, "C85": -0.64, "mean of all atoms": 0.03}, "moments_muB": {"cell": 1.0, "Ge8": 0.5}, "gap_eV": {"r²SCAN+rVV10": 0.82, "HSE06-D3(BJ)": 1.15}, "dipole_e_Å": -0.01}, {"state": "the surface after the step", "is": "a minimum", "stiff_vibrations_per_cm": [2039, 2042], "bonded_neighbours_Å": {"Ge8": "Ge5 2.43, Ge4 2.43, Ge20 2.44"}, "loewdin_charges_e": {"Ge8": 0.01, "mean of all atoms": 0.03}, "moments_muB": {"cell": 1.0, "Ge8": 0.53}, "gap_eV": {"r²SCAN+rVV10": 0.81, "HSE06-D3(BJ)": 1.15}, "band_edges_from_the_vacuum_eV": {"r²SCAN+rVV10": {"highest_filled": -4.88, "lowest_empty": -4.06}, "HSE06-D3(BJ)": {"highest_filled": -5.03, "lowest_empty": -3.89}}, "dipole_e_Å": -0.02}, {"state": "the leaving gas", "is": "a molecule of CH₄", "lengths_Å": {"C85–H83": 1.09}, "bonded_neighbours_Å": {"H83": "C85 1.09", "C85": "H88 1.09, H83 1.09, H86 1.09, H87 1.09"}, "loewdin_charges_e": {"H83": 0.21, "C85": -0.65, "mean of all atoms": 0.04}, "homo_lumo_gap_eV": {"r²SCAN+rVV10": 9.74, "HSE06-D3(BJ)": 10.18}}]}, "structures": {"about": "Positions in Å of the reacting groups and the atoms that hold them, with the vacuum along +z. The slab is periodic in its plane, so two bonded atoms may be printed a cell apart. The minima and saddles are r²SCAN+rVV10's.", "the path's start": "Ge4 2.00 4.26 15.19; Ge5 6.00 4.27 15.20; Ge8 4.00 5.65 15.19; Ge20 4.00 7.07 13.22; H83 3.99 6.56 16.44; C85 5.88 6.82 18.71; H86 6.81 7.35 18.54; H87 4.99 7.37 18.96; H88 5.86 5.74 18.66", "the path's end": "Ge4 2.01 4.26 15.20; Ge5 5.99 4.27 15.20; Ge8 4.00 5.66 15.22; Ge20 4.00 7.07 13.24; H83 4.16 7.49 17.84; C85 4.23 7.79 18.89; H86 5.18 8.30 19.05; H87 3.41 8.47 19.12; H88 4.17 6.92 19.53"}, "run_times": ["relaxations with the learned potential PET-MAD and D3(BJ) (84 atoms): 24 s on 8 vCPUs (AMD EPYC).", "search for the step's paths with the learned potential PET-MAD and D3(BJ) (88 atoms): 635 s on 16 vCPUs (Intel Xeon).", "r²SCAN+rVV10 relaxation in our DFT code, with the learned potential PET-MAD choosing the steps, 2 runs (83 to 84 atoms): 85 to 358 s each on 16 vCPUs (AMD EPYC).", "r²SCAN+rVV10 single point in our DFT code, with a search for lower electronic states, 4 runs (83 to 88 atoms): 132 to 442 s each on 16 vCPUs (AMD EPYC, Intel Xeon).", "r²SCAN+rVV10 relaxation of a molecule in our DFT code, with the learned potential PET-MAD choosing the steps, 2 runs (4 to 5 atoms): 26 to 38 s each on 8 vCPUs (AMD EPYC, Intel Xeon).", "r²SCAN+rVV10 single point of a molecule in our DFT code, with a search for lower electronic states, 2 runs (4 to 5 atoms): 19 to 32 s each on 8 vCPUs (AMD EPYC, Intel Xeon).", "r²SCAN+rVV10 search for saddles and their ends in our DFT code, with the learned potential PET-MAD choosing the steps (88 atoms): 3,224 s on 16 vCPUs (Intel Xeon).", "rev-vdW-DF2 single point of a molecule in our DFT code, with a search for lower electronic states, 2 runs (4 to 5 atoms): 12 to 17 s each on 8 vCPUs (AMD EPYC, AMD EPYC 9755).", "RPBE single point of a molecule in our DFT code, with a search for lower electronic states, 2 runs (4 to 5 atoms): 7 to 8 s each on 8 vCPUs (AMD EPYC, AMD EPYC 9755).", "HSE06-D3(BJ) single point of a molecule in our DFT code, with a search for lower electronic states, 2 runs (4 to 5 atoms): 12 to 14 s each on 8 vCPUs (AMD EPYC, AMD EPYC 9755).", "rev-vdW-DF2 single point in our DFT code, with a search for lower electronic states (84 atoms): 104 s on 16 vCPUs (AMD EPYC).", "RPBE single point in our DFT code, with a search for lower electronic states (84 atoms): 209 s on 16 vCPUs (Intel Xeon).", "HSE06-D3(BJ) single point in our DFT code, with a search for lower electronic states (84 atoms): 21 s on one H200.", "rev-vdW-DF2 single points on 3 structures in our DFT code, with a search for lower electronic states (88 atoms): 596 s on 16 vCPUs (Intel Xeon).", "RPBE single points on 3 structures in our DFT code, with a search for lower electronic states (88 atoms): 593 s on 16 vCPUs (Intel Xeon).", "HSE06-D3(BJ) single points on 3 structures in our DFT code, with a search for lower electronic states (88 atoms): 74 s on one H100.", "r²SCAN+rVV10 force constants by finite differences in our DFT code, 4 runs (83 to 88 atoms): 597 to 3,626 s each on 16 vCPUs (AMD EPYC, Intel Xeon).", "r²SCAN+rVV10 force constants by finite differences in our DFT code, 2 runs (4 to 5 atoms): 78 to 86 s each on 8 vCPUs (AMD EPYC, AMD EPYC 9755).", "single points of a molecule or a capped cluster in HSE06-D3(BJ), ωB97M-V, r²SCAN+rVV10, in a triple-zeta basis, in our DFT code, 6 runs (4 to 18 atoms): 3 to 37 s each on 8 vCPUs (AMD EPYC, Intel Xeon).", "CCSD(T) of a molecule or a capped cluster in a triple-zeta basis, with MP2 in a quadruple-zeta one, in our DFT code, 4 runs (13 to 18 atoms): 54 to 479 s each on 16 vCPUs (AMD EPYC, Intel Xeon).", "CCSD(T) of a molecule or a capped cluster in a triple-zeta basis, with MP2 in a quadruple-zeta one, in our DFT code, 2 runs (4 to 5 atoms): 3 to 7 s each on 8 vCPUs (AMD EPYC, Intel Xeon)."]}